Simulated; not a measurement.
{"title": "Co-reactant's ligand exchange, on hydroxylated rutile SnO₂(110), with 4.7 terminal OH and 4.7 bridging OH per nm²: first Sn(NMe₂)₄ binds at O–H and loses NMe₂ as HNMe₂; then the grafted group loses NMe₂ as HNMe₂ to another O–H; and in this step H₂O replaces the grafted group's NMe₂ with OH, releasing HNMe₂", "sort": "co-reactant's ligand exchange", "process": "Steps of this sort occur in a co-reactant's half-cycle of atomic layer deposition. These molecules and this surface are one of many combinations that were calculated for comparison, and need not be a working process.", "equation": "(O)₂Sn(NMe₂)₂* + H₂O → (O)₂Sn(NMe₂)(OH)* + HNMe₂", "notation": "A star marks what is bound to the surface. The atoms before a grafted atom count the surface's hydrogens that its ligands have taken, and it may be bonded to more. NMe₂ is dimethylamido.", "surface": "hydroxylated rutile SnO₂(110), with 4.7 terminal OH and 4.7 bridging OH per nm², carrying the product of O–H* + Sn(NMe₂)₄ → O–Sn(NMe₂)₃* + HNMe₂, and then of O–H* + O–Sn(NMe₂)₃* → (O)₂Sn(NMe₂)₂* + HNMe₂. Its Sn atom is bonded to two O of the face's own", "molecules": ["Sn(NMe₂)₄, tetrakis(dimethylamido)tin (TDMASn)", "H₂O, water", "HNMe₂, dimethylamine"], "series": [{"series": "on several surfaces: first Sn(NMe₂)₄ binds at X–H and loses NMe₂ as HNMe₂; then the grafted group loses NMe₂ as HNMe₂ to another X–H; and in this step H₂O replaces the grafted group's NMe₂ with OH, releasing HNMe₂", "what_changes": "the surface", "here": "hydroxylated rutile SnO₂(110), with 4.7 terminal OH and 4.7 bridging OH per nm²"}, {"series": "on hydroxylated rutile SnO₂(110), with 4.7 terminal OH and 4.7 bridging OH per nm²: H₂O replaces one NMe₂ of grafted Sn(NMe₂)₄", "what_changes": "the number of ligands lost to the surface before", "here": 2}], "method": {"slab": "The slab was cut from the bulk crystal, with 4 trilayers, of which the lowest 2 are held. Water was split on it, at places that were sought with the learned potential PET-MAD and ranked in r²SCAN+rVV10. Its back has the same ending, which is held too. The cell has r²SCAN+rVV10's own lattice constants. Binding on this face changes with the number of layers. On the bare slab, split water is bound about 0.1 eV (6%) more weakly than with five or six. For this record DFT relaxed all but the 90 held atoms of the slab's 197 (Sn₄₉C₄H₃₄N₂O₁₀₈), in a periodic cell of 11.71 by 11.71 Å at 70° (1.29 nm²) that is 32.5 Å high.", "dft": "Plane-wave PAW DFT in our DFT code, with a cutoff of 540 eV (around which the plane waves fade out), the Γ point alone, Gaussian smearing of 0.01 eV and a dipole correction. Each gas is one molecule in a box, at the same cutoff. Structures were converged on r²SCAN+rVV10's own forces, to 0.03 eV/Å unless a doubt says otherwise, by our optimiser, in which a learned potential only chooses the next point. Each energy is then a single point with a search for lower electronic states, magnetic ones included. The values in HSE06-D3(BJ), rev-vdW-DF2, RPBE and ωB97M-V are such single points on r²SCAN+rVV10's structures, and not those methods' own minima or saddles. RPBE has no dispersion term, so can put a state that dispersion binds, as it does a large adsorbed molecule, far too high.", "search": "Paths were searched with the potential PET-MAD (PET-MAD-S 1.6, learned from r²SCAN without spin), with D3(BJ) added. From 3 choices of reacting atoms it relaxed 196 poses with the bonds half made, tried to climb from 32 of them to saddles, and drove the bonds from 20 other starts, and found 38 paths, repeats included. The choices were of these sorts: at the grafted Sn, with the molecule's hydrogen going straight to the NMe₂; at the grafted Sn, with the molecule's proton passed on by an OH bonded to one Sn; at the grafted Sn, with the molecule's proton passed on by an OH bonded to two Sn. A second learned potential made 146 further searches for saddles and relaxed 200 poses of the adsorbed gas. 5 of the lowest paths were then tried in DFT. The record gives one that runs downhill from the gas if there is one, and otherwise the lowest, preferring those without side reactions. Each saddle has a negative curvature in DFT, and was followed down on both sides. A lower path, or another reaction altogether, may exist. Any barrier between the gas and the path's start wasn't searched for in DFT.", "zero_point_terms": "They are harmonic, from the vibrations of 17 atoms at and around the reacting bonds, with all the others held. Each is for r²SCAN+rVV10's own states, and needn't suit a method whose value is between others.", "warnings": "The optimiser's points go through the program's interface for dynamics, which can warn of a trajectory's energy whenever the search jumps to an unrelated structure. A real change of electronic state at a given structure shows against its single point, and is then listed as a doubt."}, "known_errors": ["This sort of step missed our check against measurements. Against 4 measured apparent activation energies, of silanes with silica's OH and of water with Al–CH₃, with zero-point terms added, r²SCAN+rVV10 was off by 0.27 eV on average (31% of their mean size), and too low in 2. On the same structures the error was 0.26 eV (30%) in HSE06-D3(BJ), 0.28 eV (33%) in rev-vdW-DF2, 0.48 eV (56%) in RPBE. Of 5 differences over 0.3 eV between those cases, r²SCAN+rVV10 had the right sign in 3, and was off by 0.45 eV (55%) on average. One reference was measured in supercritical CO₂, and one is our slope through two measured rates. No barrier of a metal precursor, or on a nitride, was checked. As a rough test of energies, one molecule's ligand exchanges in r²SCAN+rVV10 released this share of a whole cycle's measured heat, which includes the film's condensation: 72% for Al₂O₃.", "In 97 random steps of this kind, searched with one potential, a second search with twice the tries found a path more than 0.1 eV lower, or one with no barrier, in 16, where barriers averaged 0.9 eV. Three slower ones hadn't ended, and neither search can find a mechanism that wasn't among its routes.", "On our structures, mostly of non-metals, VASP's single points repeated 133 of r²SCAN+rVV10's barriers to 0.008 eV on average (1% of their mean size), and 159 reaction energies to 0.012 eV (1%). A finer k-mesh moved such values by under 0.01 eV on average (under 1%), and by 0.17 eV at most.", "Energies are electronic ones, extrapolated to no smearing, with no zero-point, thermal or entropy terms and no spin–orbit coupling. They hold for this slab and coverage, and the slab's size wasn't varied for this case."], "doubts": ["Some of these results are doubtful; see the notes after them."], "reacting_bonds": {"site_and_mechanism": "at the grafted Sn, with the molecule's hydrogen going straight to the NMe₂", "bonds_to_form": ["H199–N190", "Sn179–O198"], "bonds_to_break": ["O198–H199"], "bonds_free_to_break_or_stay": ["Sn179–N190"]}, "outcome": "One saddle was found on the path. The path's largest rise is from the path's end to the products apart.", "values": [{"quantity": "barrier", "definition": "The energy of the saddle less that of the adsorbed complex. The path itself starts 0.18 eV above the latter, and no barrier between those two was calculated.", "eV": null}, {"quantity": "saddle's energy from the gas", "definition": "The energy of the saddle less that of the reactants apart. It's negative where the saddle lies below the gas's level.", "eV": null}, {"quantity": "reverse barrier", "definition": "The energy of the saddle less that of the path's end.", "eV": null}, {"quantity": "largest rise", "definition": "Each method's own largest rise from one state to a later one, between the reactants and the products, among the states that it calculated. In r²SCAN+rVV10 it's from the path's end to the products apart. In RPBE it would be the barrier, and is left out.", "eV": {"r²SCAN+rVV10": 1.04, "HSE06-D3(BJ)": 0.9, "rev-vdW-DF2": 0.88, "RPBE": null, "ωB97M-V": 0.99}, "agreement": "The slab's 4 methods with dispersion span 0.16 eV, or 15% of r²SCAN+rVV10's value.", "zero_point_term_to_add_eV": {"r²SCAN+rVV10": -0.11}}, {"quantity": "adsorption energy", "definition": "The energy of the adsorbed complex less that of the reactants apart. It's negative where the gas binds, before it reacts. Only places near the reacting sites were searched.", "eV": {"r²SCAN+rVV10": -0.88, "HSE06-D3(BJ)": -0.73, "rev-vdW-DF2": -0.76, "RPBE": -0.22, "ωB97M-V": -0.74}, "agreement": "The slab's 4 methods with dispersion agree on the sign, and span 0.15 eV, or 17% of r²SCAN+rVV10's value. RPBE, without dispersion, has the same sign as r²SCAN+rVV10.", "zero_point_term_to_add_eV": {"r²SCAN+rVV10": 0.13}}, {"quantity": "reaction energy", "definition": "The energy of the products apart less that of the reactants apart. It's negative where the step releases energy. The surface after was relaxed from this path's end, and may not be in its lowest form.", "eV": {"r²SCAN+rVV10": -0.15, "HSE06-D3(BJ)": -0.11, "rev-vdW-DF2": -0.13, "RPBE": -0.52, "ωB97M-V": -0.07}, "agreement": "The slab's 4 methods with dispersion agree on the sign, and span 0.08 eV, or 53% of r²SCAN+rVV10's value. RPBE, without dispersion, has the same sign as r²SCAN+rVV10.", "zero_point_term_to_add_eV": {"r²SCAN+rVV10": 0.05}}, {"quantity": "reaction energy to the lowest product found", "definition": "The same equation's energy, to the lowest product of a separate search over sites and conformers, which a learned potential proposed and DFT relaxed. No path to that product was calculated. This case's series take this value. Its route or site, before it relaxed: at the grafted Sn, with the molecule's proton passed on by an OH bonded to two Sn. In it O162 is bonded to H199, Sn147 and Sn149; Sn179 is bonded to O173, O198, O161, O170 and N181; O198 is bonded to H200 and Sn179; H199 is bonded to O162. It's the lower of the two in r²SCAN+rVV10, but in HSE06-D3(BJ) and ωB97M-V the product of the plain reaction energy lies lower.", "eV": {"r²SCAN+rVV10": -0.22, "HSE06-D3(BJ)": -0.07, "rev-vdW-DF2": -0.23, "RPBE": -0.54, "ωB97M-V": -0.03}, "agreement": "The slab's 4 methods with dispersion agree on the sign, and span 0.20 eV, or 91% of r²SCAN+rVV10's value. RPBE, without dispersion, has the same sign as r²SCAN+rVV10."}, {"quantity": "reaction energy before anything leaves", "definition": "The energy of the path's end less that of the reactants apart.", "eV": {"r²SCAN+rVV10": -1.19, "HSE06-D3(BJ)": -1.01, "rev-vdW-DF2": -1.01, "RPBE": -0.45, "ωB97M-V": -1.06}, "agreement": "The slab's 4 methods with dispersion agree on the sign, and span 0.18 eV, or 15% of r²SCAN+rVV10's value. RPBE, without dispersion, has the same sign as r²SCAN+rVV10.", "zero_point_term_to_add_eV": {"r²SCAN+rVV10": 0.16}}, {"quantity": "desorption energy of what leaves", "definition": "The energy of the products apart less that of the path's end. It includes the surface's relaxation afterwards, and no barrier to it was searched for.", "eV": {"r²SCAN+rVV10": 1.04, "HSE06-D3(BJ)": 0.9, "rev-vdW-DF2": 0.88, "RPBE": -0.07, "ωB97M-V": 0.99}, "agreement": "The slab's 4 methods with dispersion agree on the sign, and span 0.16 eV, or 15% of r²SCAN+rVV10's value. RPBE, without dispersion, has the opposite sign to r²SCAN+rVV10.", "zero_point_term_to_add_eV": {"r²SCAN+rVV10": -0.11}}], "notes": ["No rate is given, since the barrier or the vibrations that were calculated don't support one."], "states": {"about": "All of these are r²SCAN+rVV10's, unless a key names another method. An atom's number is its place in the cell, and a bonded neighbour is any atom within about 1.3 times the sum of the covalent radii, which at a saddle can be a mere contact. Energies count from the surface before the step, with any arriving gas far away. An imaginary wavenumber is from DFT's curvature along a direction that the optimiser's model gave, so its size is a lower limit. Stiff vibrations are the harmonic ones above 1300 cm⁻¹, of the atoms around the reacting bonds alone. A slab's gap and edges are those of the whole thin slab at its k-points, surface states and underside included, so they aren't the material's own. Where a molecule has no bound empty level, its LUMO is a state of its box. The dipole is the whole cell's, and is positive where its positive end is on top.", "in_order": [{"state": "the surface before the step", "is": "a minimum", "lengths_Å": {"Sn179–N190": 2.0}, "bonded_neighbours_Å": {"Sn179": "O173 1.91, O161 1.99, N190 2.00, N181 2.19", "N190": "C189 1.46, C191 1.46, Sn179 2.00"}, "bader_charges_e": {"Sn179": 2.26, "N190": -1.22}, "gap_eV": {"r²SCAN+rVV10": 1.6, "HSE06-D3(BJ)": 2.49}, "band_edges_from_the_vacuum_eV": {"r²SCAN+rVV10": {"highest_filled": -5.5, "lowest_empty": -3.89}, "HSE06-D3(BJ)": {"highest_filled": -6.17, "lowest_empty": -3.68}}, "dipole_e_Å": 0.92}, {"state": "the arriving gas", "is": "a molecule of H₂O", "lengths_Å": {"O198–H199": 0.96}, "stiff_vibrations_per_cm": [1642, 3811, 3913], "bonded_neighbours_Å": {"O198": "H199 0.96, H200 0.96", "H199": "O198 0.96"}, "bader_charges_e": {"O198": -1.13, "H199": 0.57}, "homo_lumo_gap_eV": {"r²SCAN+rVV10": 7.22, "HSE06-D3(BJ)": 7.97}}, {"state": "the adsorbed complex", "is": "a minimum off the path, the lowest that was found with the gas whole, which may lie at another site", "energy_eV": -0.88, "lengths_Å": {"O198–H199": 1.01, "O198–Sn179": 2.35, "H199–O171": 1.6}, "bonded_neighbours_Å": {"O171": "H177 0.98, Sn142 2.09", "Sn179": "O173 1.94, O161 2.05, O198 2.35, N190 2.02, N181 2.20", "O198": "H200 0.98, H199 1.01, Sn179 2.35", "H199": "O198 1.01"}, "bader_charges_e": {"O171": -1.27, "Sn179": 2.3, "O198": -1.23, "H199": 0.64, "sum over the atoms from the gas": 0.03}, "gap_eV": {"r²SCAN+rVV10": 1.31, "HSE06-D3(BJ)": 2.17}, "dipole_e_Å": 0.83}, {"state": "the path's start", "is": "a minimum", "energy_eV": -0.7, "lengths_Å": {"H199–N190": 3.08, "Sn179–O198": 2.42, "O198–H199": 0.96, "Sn179–N190": 2.01}}, {"state": "the saddle", "is": "a saddle", "energy_eV": -0.29, "lengths_Å": {"H199–N190": 1.37, "Sn179–O198": 2.24, "O198–H199": 1.17, "Sn179–N190": 2.14}, "angles_deg": {"O198–H199–N190": 143, "Sn179–N190–H199": 75, "H199–O198–Sn179": 74, "N190–Sn179–O198": 67}, "imaginary_wavenumber_per_cm": 906, "bonded_neighbours_Å": {"Sn179": "O173 1.91, O161 2.04, O198 2.24, N190 2.14, N181 2.19", "N190": "C191 1.47, C189 1.47, Sn179 2.14", "O198": "H200 0.96, H199 1.17, Sn179 2.24", "H199": "O198 1.17"}, "bader_charges_e": {"Sn179": 2.33, "N190": -1.21, "O198": -1.21, "H199": 0.57}, "gap_eV": {"r²SCAN+rVV10": 2.19, "HSE06-D3(BJ)": 3.13}, "dipole_e_Å": 0.96}, {"state": "the path's end", "is": "a minimum", "energy_eV": -1.19, "lengths_Å": {"H199–N190": 1.02, "Sn179–O198": 2.0, "O198–H199": 2.4, "Sn179–N190": 2.29}, "bonded_neighbours_Å": {"Sn179": "O173 1.93, O198 2.00, O161 2.06, N181 2.20, N190 2.29", "N190": "H199 1.02, C191 1.48, C189 1.49, Sn179 2.29", "O198": "H200 0.96, Sn179 2.00", "H199": "N190 1.02"}, "bader_charges_e": {"Sn179": 2.38, "N190": -1.09, "O198": -1.22, "H199": 0.38}, "gap_eV": {"r²SCAN+rVV10": 2.24, "HSE06-D3(BJ)": 3.33}, "dipole_e_Å": 0.99}, {"state": "the surface after the step", "is": "a minimum", "lengths_Å": {"Sn179–O198": 1.95}, "stiff_vibrations_per_cm": [1378, 1431, 2674, 3746], "bonded_neighbours_Å": {"Sn179": "O173 1.90, O198 1.95, O161 1.99, N181 2.15", "O198": "H200 0.97, Sn179 1.95"}, "bader_charges_e": {"Sn179": 2.36, "O198": -1.19}, "gap_eV": {"r²SCAN+rVV10": 2.24, "HSE06-D3(BJ)": 3.33}, "band_edges_from_the_vacuum_eV": {"r²SCAN+rVV10": {"highest_filled": -6.53, "lowest_empty": -4.29}, "HSE06-D3(BJ)": {"highest_filled": -7.4, "lowest_empty": -4.07}}, "dipole_e_Å": 0.64}, {"state": "the leaving gas", "is": "a molecule of C₂H₇N", "lengths_Å": {"H199–N190": 1.01}, "bonded_neighbours_Å": {"N190": "H199 1.01, C191 1.45, C189 1.45", "H199": "N190 1.01"}, "bader_charges_e": {"N190": -1.03, "H199": 0.34}, "homo_lumo_gap_eV": {"r²SCAN+rVV10": 5.15, "HSE06-D3(BJ)": 5.6}}]}, "structures": {"about": "Positions in Å of the reacting groups and the atoms that hold them, with the vacuum along +z. The slab is periodic in its plane, so two bonded atoms may be printed a cell apart. The minima and saddles are r²SCAN+rVV10's.", "the path's start": "O161 4.05 10.95 19.80; O173 5.81 8.48 20.53; Sn179 4.72 9.84 21.36; N181 5.96 11.52 22.00; C189 2.54 8.70 23.14; N190 3.14 9.91 22.60; C191 2.12 10.93 22.35; H192 1.67 8.38 22.56; H193 3.24 7.86 23.13; H194 2.22 8.88 24.17; H195 1.29 10.55 21.74; H196 2.53 11.79 21.84; H197 1.71 11.26 23.31; O198 5.82 8.47 23.03; H199 5.26 7.90 23.57; H200 6.09 7.96 22.24", "the saddle": "O161 4.06 10.96 19.82; O173 5.82 8.48 20.59; Sn179 4.85 9.92 21.39; N181 5.96 11.72 21.95; C189 2.42 8.59 22.88; N190 3.14 9.85 22.67; C191 2.17 10.96 22.61; H192 1.60 8.47 22.17; H193 3.09 7.74 22.77; H194 2.00 8.59 23.90; H195 1.47 10.82 21.78; H196 2.67 11.92 22.47; H197 1.61 11.00 23.55; O198 5.34 9.33 23.49; H199 4.21 9.63 23.49; H200 5.45 8.38 23.59", "the path's end": "O161 4.07 10.92 19.84; O173 5.82 8.49 20.53; Sn179 4.89 9.91 21.44; N181 5.95 11.76 21.99; C189 2.24 8.99 22.99; N190 2.93 10.24 22.58; C191 1.94 11.25 22.12; H192 1.64 8.63 22.16; H193 2.99 8.25 23.27; H194 1.59 9.20 23.84; H195 1.38 10.84 21.28; H196 2.44 12.15 21.79; H197 1.25 11.48 22.93; O198 5.28 9.13 23.25; H199 3.38 10.59 23.42; H200 5.78 8.32 23.10"}, "notes_on_the_results": {"doubts": ["On the prepared surface one NMe₂ had taken a further hydrogen, which the equations don't show.", "Another proposed path, which might be lower, came to nothing in DFT. It reacted in another way first."]}, "run_times": ["search for the lowest product with the learned potential PET-MAD and D3(BJ), 3 runs (200 to 217 atoms): 956 to 1,574 s each on 16 vCPUs (AMD EPYC).", "first guesses at the step's saddles with the learned potential PET-MAD and D3(BJ), 3 runs (200 to 217 atoms): 1,012 to 1,215 s each on 16 vCPUs (AMD EPYC).", "relaxations with a learned potential, and not DFT, 4 runs (190 to 207 atoms): 30 to 61 s each on one shared H100.", "checks of the proposed structures with the learned potential PET-MAD and D3(BJ), 4 runs (200 to 217 atoms): 78 to 1,886 s each on 8 vCPUs (AMD EPYC, Intel Xeon).", "r²SCAN+rVV10 relaxation in our DFT code, with the learned potential PET-MAD choosing the steps, 22 runs (180 to 207 atoms): 51 to 460 s each on 16 vCPUs (AMD EPYC, AMD EPYC 9755, Intel Xeon, Intel Xeon 6975P-C).", "r²SCAN+rVV10 single point in our DFT code, with a search for lower electronic states, 25 runs (180 to 207 atoms): 71 to 379 s each on 16 vCPUs (AMD EPYC, Intel Xeon).", "r²SCAN+rVV10 relaxation of a molecule in our DFT code, with the learned potential PET-MAD choosing the steps (37 atoms): 37 s on 16 vCPUs (AMD EPYC).", "r²SCAN+rVV10 single point of a molecule in our DFT code, with a search for lower electronic states (37 atoms): 30 s on 16 vCPUs (AMD EPYC).", "search for the step's paths with the learned potential PET-MAD and D3(BJ) (200 atoms): 9,264 s on 16 vCPUs (AMD EPYC).", "searches for saddles and their ends with a learned potential, and not DFT, 3 runs (200 atoms): 25 to 390 s each on one shared H100.", "turning groups about their bonds, with no energies: 4 s on 4 vCPUs (AMD EPYC).", "r²SCAN+rVV10 relaxation of a molecule in our DFT code, with the learned potential PET-MAD choosing the steps, 3 runs (3 to 10 atoms): 12 to 92 s each on 8 vCPUs (AMD EPYC, Intel Xeon).", "r²SCAN+rVV10 single point of a molecule in our DFT code, with a search for lower electronic states, 3 runs (3 to 10 atoms): 15 to 74 s each on 8 vCPUs (AMD EPYC, Intel Xeon).", "r²SCAN+rVV10 search for saddles and their ends in our DFT code, with the learned potential PET-MAD choosing the steps (200 atoms): 5,970 s on 16 vCPUs (Intel Xeon).", "rev-vdW-DF2 single point in our DFT code, with a search for lower electronic states, 2 runs (190 to 197 atoms): 79 to 255 s each on 16 vCPUs (AMD EPYC, Intel Xeon).", "RPBE single point in our DFT code, with a search for lower electronic states, 2 runs (190 to 197 atoms): 98 to 221 s each on 16 vCPUs (Intel Xeon, Intel Xeon 6975P-C).", "HSE06-D3(BJ) single point in our DFT code, with a search for lower electronic states, 2 runs (190 to 197 atoms): 634 to 1,536 s each on 16 vCPUs (Intel Xeon).", "ωB97M-V single point in our DFT code, with a search for lower electronic states, 2 runs (190 to 197 atoms): 38 to 46 s each on one H100.", "rev-vdW-DF2 single point of a molecule in our DFT code, with a search for lower electronic states, 2 runs (3 to 10 atoms): 11 to 18 s each on 8 vCPUs (AMD EPYC, Intel Xeon).", "RPBE single point of a molecule in our DFT code, with a search for lower electronic states, 2 runs (3 to 10 atoms): 6 to 32 s each on 8 vCPUs (AMD EPYC, Intel Xeon).", "HSE06-D3(BJ) single point of a molecule in our DFT code, with a search for lower electronic states, 2 runs (3 to 10 atoms): 12 to 63 s each on 8 vCPUs (AMD EPYC, Intel Xeon).", "ωB97M-V single point of a molecule in our DFT code, with a search for lower electronic states, 2 runs (3 to 10 atoms): 34 to 66 s each on 8 vCPUs (AMD EPYC, Intel Xeon).", "rev-vdW-DF2 single points on 4 structures in our DFT code, with a search for lower electronic states (200 atoms): 393 s on 16 vCPUs (Intel Xeon).", "RPBE single points on 4 structures in our DFT code, with a search for lower electronic states (200 atoms): 354 s on 16 vCPUs (Intel Xeon 6975P-C).", "HSE06-D3(BJ) single points on 4 structures in our DFT code, with a search for lower electronic states (200 atoms): 76 s on one H100.", "ωB97M-V single points on 4 structures in our DFT code, with a search for lower electronic states (200 atoms): 146 s on one H100.", "r²SCAN+rVV10 force constants by finite differences in our DFT code, 5 runs (190 to 200 atoms): 1,060 to 3,842 s each on 16 vCPUs (AMD EPYC, Intel Xeon).", "r²SCAN+rVV10 force constants by finite differences in our DFT code, 2 runs (3 to 10 atoms): 35 to 199 s each on 8 vCPUs (AMD EPYC, Intel Xeon)."]}